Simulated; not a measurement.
{"formula": "MnGe2Se4", "space_group": "R-3m", "property": "lattice thermal conductivity", "of": {"temperature_K": 600}, "method": {"name": "the phonons' Boltzmann equation with three-phonon, four-phonon and isotope scattering but none by electrons or spins, and wave-like tunnelling between branches, on forces from r²SCAN+rVV10", "program": "The DFT code, phono3py 4.13 and FourPhonon 1.3, with our own scripts for the force constants", "known_error": "In our test on six metals, against the lattice's part in published calculations that have the electrons' scattering, three came within 15% and three were about 2 to 4 times too high, and four carbides and nitrides that we checked for their high values were 4 to 9 times too high."}, "notes": ["The crystal is taken as perfectly ordered, and any mixing of its elements on one kind of site, as in a solid solution, would usually lower the conductivity, and greatly if their masses differ widely.", "The conductivity is a mean over directions, for the perfect lattice as it is at 0 K, whether or not that survives to this temperature.", "The force constants were fitted to the forces in 28 randomly displaced supercells, without the long-range forces of Born charges, which need a gap.", "The strongest bonds set the cubic forces' share, which says little of a loosely held atom.", "The carriers' medians are weighted by the heat that each mode carries, and that of the free path needn't be the product of the other two. These medians follow whichever modes still carry the heat, so more scattering can raise them.", "Branches are counted from the lowest at each wavevector.", "The phonons' mesh has 1,521 wavevectors, and a listed mode's share of the heat is that of all its equivalent wavevectors together. The modes nearest Γ also stand for the longer waves that the mesh misses, so their shares, and those of the lowest frequencies, depend on the mesh. The four-phonon rates are sampled at random, so the lifetime and share of a mode that is scattered mostly that way can be far off.", "Tunnelling between branches is in the conductivity, and is left out of the shares of the heat and of the medians.", "An element's sites are numbered in the order in which the structure lists them.", "The heat capacity and the diffusivity too are the vibrations' alone.", "The supercells' electrons are smeared by 0.2 eV, which weakens any anomaly that comes from the Fermi surface.", "Wavevectors q are in the reciprocal axes of the conventional cell.", "The remaining notes are on the crystal's structure and ground state.", "Without a U, r²SCAN+rVV10 can turn an insulating sulfide or selenide with moments into a metal, as r²SCAN did GaV₄S₈ in our tests, though most such metals had no gap in HSE06 either.", "r²SCAN+rVV10 can give a metal moments that are too large, or that the real one lacks, and can choose the wrong order."], "caution": "Some of these results are doubtful; see the notes after them.", "values": {"conductivity_W_per_m_K": 1.9, "conductivity_by_axis_W_per_m_K": {"a": 2.6, "b": 2.6, "c": null}, "isotopically_pure_conductivity_W_per_m_K": 1.9, "conductivity_in_100_nm_grains_W_per_m_K": 1.6, "frequency_below_which_heat_is_carried_in_100_nm_grains_cm-1": {"50%": 67, "90%": 104}, "percent_of_heat_by_the_lowest_three_branches_in_100_nm_grains": 56, "lattice_thermal_diffusivity_mm2_per_s": 1.0, "isochoric_heat_capacity_MJ_per_m3_K": 1.88, "heat_carriers": {"median_free_path_nm": 6.8, "median_speed_km_per_s": 1.9, "median_lifetime_ps": 3.5, "percent_of_heat_capacity_that_carries_half_the_heat": 3.5}, "frequency_below_which_heat_is_carried_cm-1": {"50%": 62, "90%": 102}, "percent_of_heat_by_frequency_cm-1": {"0 to 20": 8, "20 to 40": 27, "40 to 60": 14, "60 to 80": 20, "80 to 100": 20, "100 to 120": 7, "over 120": 4}, "percent_of_heat_by_branch": {"1": 18, "2": 17, "3": 25, "4": 9, "5": 6, "6": 5, "7 to 21": 20}, "modes_that_carry_the_most_heat": [{"branch": 3, "at": "q = (1/13, 0, 0)", "equivalent_wavevectors": 6, "frequency_cm-1": 34, "speed_km_per_s": 4.0, "lifetime_ps": 12, "percent_of_heat": 2.5}, {"branch": 3, "at": "q = (1/13, 0, 1/3)", "equivalent_wavevectors": 6, "frequency_cm-1": 34, "speed_km_per_s": 3.9, "lifetime_ps": 12, "percent_of_heat": 2.1}, {"branch": 3, "at": "q = (0, 1/13, 1/3)", "equivalent_wavevectors": 6, "frequency_cm-1": 34, "speed_km_per_s": 3.9, "lifetime_ps": 10, "percent_of_heat": 1.9}, {"branch": 3, "at": "q = (0, 0, 1/3)", "equivalent_wavevectors": 2, "frequency_cm-1": 9, "speed_km_per_s": 2.9, "lifetime_ps": 160, "percent_of_heat": 1.7}, {"branch": 3, "at": "q = (1/13, 0, 2/3)", "equivalent_wavevectors": 6, "frequency_cm-1": 35, "speed_km_per_s": 3.7, "lifetime_ps": 11, "percent_of_heat": 1.4}, {"branch": 2, "at": "q = (1/13, 0, 0)", "equivalent_wavevectors": 6, "frequency_cm-1": 20, "speed_km_per_s": 2.4, "lifetime_ps": 16, "percent_of_heat": 1.3}, {"branch": 2, "at": "q = (0, 1/13, 1/3)", "equivalent_wavevectors": 6, "frequency_cm-1": 20, "speed_km_per_s": 2.4, "lifetime_ps": 18, "percent_of_heat": 1.3}, {"branch": 3, "at": "q = (0, 1/13, 2/3)", "equivalent_wavevectors": 6, "frequency_cm-1": 34, "speed_km_per_s": 3.6, "lifetime_ps": 9.3, "percent_of_heat": 1.2}], "heat_capacity_weighted_anharmonic_linewidth_percent_of_frequency": 3.5, "that_linewidth_without_four_phonon_scattering_percent": 2.0, "cubic_forces_at_classical_thermal_displacements_percent_of_harmonic": 29, "four_phonon_percent_of_heat_carrying_phonons_scattering": 18, "tunnelling_percent_of_conductivity": 8}, "structure": {"cell": {"a": 3.712, "c": 38.363}, "sites": [["Mn", "3a", 0, 0, 0], ["Ge", "6c", 0, 0, 0.2432], ["Se", "6c", 0, 0, 0.1261], ["Se", "6c", 0, 0, 0.3706]], "relaxed_in": "r²SCAN+rVV10", "starting_structure": "a calculated one from the Alexandria database"}, "ground_state": {"method": "r²SCAN+rVV10", "program": "dft", "energy_above_hull_meV_per_atom": 32, "magnetic_order": "antiferromagnetic"}, "notes_on_the_results": {"notes": ["The lowest value by direction isn't settled, since much of it is tunnelling between modes, which this method overestimates across weakly bound layers or chains. So only the highest counts as a value.", "The forces are those of the antiferromagnetic state that was calculated, at 0 K. Its spins then have less symmetry than the crystal, so the fit averages the force constants over their domains, and misses the harmonic forces by 3.6%. Heat that the spins carry is left out, and so is their scattering of phonons. That scattering would lower the lattice's part, above all where the spins are disordered.", "In r²SCAN+rVV10 the crystal has no gap, or one of under 0.1 eV. Heat that electrons carry, which is most of a good metal's, is left out, and so is their scattering of phonons. In our test, InAs, InSb and black phosphorus, whose calculated gaps are under 0.1 eV, came within 13% of their measured conductivities. Cu, TiC and θ-TaN came within 15% of the lattice's part in published calculations that have that scattering, but W was 4 times as high. Al was about 2 to 3.5 times as high as published even without it. TiN, HfN, TaC and NbC, which were checked for their high values, were 4 to 9 times as high as published lattice parts.", "The conductivity would be 28% higher without four-phonon scattering, and 5% lower in the relaxation-time approximation.", "Our own correction for the longest sound waves, which phono3py's mesh samples poorly, gives 6% of the conductivity.", "The grains' walls are taken to scatter every phonon. The conductivity in grains includes 0.14 W/(m K) of tunnelling, which was calculated again with the walls' scattering added to the modes' widths.", "Tunnelling isn't calculated again for the mean values without four-phonon scattering and with one isotope of each element, but is held at 0.14 W/(m K).", "By the fitted force constants, the lowest optical mode at Γ is 40 cm⁻¹, moving the atoms mostly perpendicular to c, with 50% of its kinetic energy on Se (48% on Se1) and 50% on Ge; and the lowest mode of the waves that double the cell, at q = (0, 0, 3/2), is 12 cm⁻¹, moving the atoms mostly perpendicular to c, with 62% of its kinetic energy on Se (33% on Se2 and 29% on Se1), 27% on Ge and 12% on Mn. Under 40 cm⁻¹ the fit can be off by tens of cm⁻¹, and can hide a weak instability. A mode can be low because its atoms are heavy, so these shares needn't show which atom is held most loosely.", "A separate calculation of its harmonic spectrum, by frozen waves, found no imaginary mode at its own wavevectors.", "The remaining notes are on the crystal's structure and ground state.", "A non-collinear magnetic order, of which none was calculated, is likely to be lower.", "In its magnetic order, a distortion strains the crystal by up to 0.5% and shifts atoms by up to 0.03 Å, which is averaged out in the structure that is given."]}, "run_times": {"this_property": ["Drawing of randomly displaced supercells: 2 s on 4 vCPUs (AMD EPYC).", "r²SCAN+rVV10 single point, 32 runs (spin-polarised): from 95 s (84 atoms, 12 k-points) to 7.0 min (140 atoms, 18 k-points) on 16 vCPUs, summing to 1.8 h.", "phono3py and FourPhonon, phonon Boltzmann transport with three-phonon scattering and randomly sampled four-phonon processes, after a fit of force constants to given forces (7 atoms, 1,521 three-phonon q-points): 3.6 min on 16 vCPUs (AMD EPYC).", "Together these used 30 vCPU-hours."]}}